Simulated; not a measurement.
{"what": "The passage of one H₂S molecule from the gas through monolayer h-BN with a four-atom hole (one N and its three neighbours) whose 6 rim atoms are replaced by O.", "series": ["Gases through monolayer h-BN with a four-atom hole (one N and its three neighbours) whose 6 rim atoms are replaced by O (the gas changes)", "H₂S through openings in monolayer h-BN (the opening changes)"], "method": "Plane-wave PAW DFT in VASP 6.6.1, with Gaussian smearing of 0.01 eV, and a correction of the energy for the cell's dipole. Structures, and every value that names no other method, are from r²SCAN+rVV10 on Γ alone, at its own lattice constant. Structures, paths and vibrations are on quicker settings (450 eV, coarser grids and softer datasets), and the values under energies are single points at 500 eV. At each minimum and top the next lower total moment was tried too. So was the next higher, if the free guest and the empty sheet have that much, if moments were opposed, or if the gap for turning a spin was under 1.2 eV. Where a low-lying state had two or more unpaired electrons on separate atoms, one start with those opposed was tried as well. The values of HSE06+D3(BJ), rev-vdW-DF2, RPBE+D3(0) are single points at those structures, from r²SCAN+rVV10's lowest spin state and any of another total within 0.4 eV, and not their own minima or saddles. D3 is added by the library dftd3, with no three-body term. The periodic cell is neutral, with one guest, and the sheet free-standing, with no substrate or field. Spin is collinear, with no spin–orbit coupling. Energies are static, with no zero-point or thermal terms, except where they say so.", "search": "The learned potential PET-MAD-S 1.6 proposed the structures. It relaxed the gas from 36 random places and turns within the sheet, each at a fixed height and within 2.7 Å of the defect's middle, and from ten above it. From 3 of the lowest of those in which the gas and the sheet stayed whole, it pulled the gas out to both sides, which gave 3 whole ways through. r²SCAN+rVV10 followed the lowest 2 unlike ones from end to end, by our own optimiser: each image was relaxed across the path, with a spring to its proposed place, and the saddles of any highest humps were then converged with no spring. A saddle's order was tested only in the gas's own vibrations. Minima were relaxed in r²SCAN+rVV10 with every atom free and the cell fixed. No way was tried on which the gas comes out in pieces or changes atoms with the sheet, and reactions weren't searched for, so a lower route or minimum may exist.", "lab_check": "This kind missed four of its five marks against measurements, in r²SCAN+rVV10, one of them only for want of two rates. The barriers out of bilayer silica's cage for Ar, Kr and Xe are 1% under, 11% over and 22% over those that we infer from release temperatures on Ru (Zhong et al., Adv. Funct. Mater. 29, 1806583), so their rise from Ar to Xe is 57% too steep. Ten wells on graphene are 19% deeper in all than values scaled from graphite's, and neon's twice as deep. Three wells' heights are within 4%. Of twelve measured limits on rates through perfect sheets, ten are met, and for two we have no rate. We found no measured barrier for a known vacancy, boundary or hole, so those are unchecked.", "known_errors": "The search can miss a lower path or minimum. Eight random cases were searched again, harder and from another seed: seven gave the same within 2 meV, and one a top 16% higher. In cells 1.8 times as large, three cases on graphene and h-BN had tops and wells within 7%. The other functionals are at the main one's lattice constant, so part of their spread is strain. In graphene and h-BN, RPBE gains about 0.8 eV for each Å by which the sheet's bonds lengthen in all, which can be most of a low barrier, and rev-vdW-DF2 a third of that. On the chalcogenides that turns the relaxations' noise into up to 0.01 eV, or all of helium's well. ", "definitions": "Energies count from the free, relaxed gas and the empty sheet, unless they say otherwise. The path runs from above the sheet to below it. A height is that of the gas's centre of mass over the sheet's middle plane, as that lies about the opening. A well is a minimum in which the gas is whole, and none of its atoms lies within 1.2 times their covalent radii's sum of one of the sheet's. A minimum that fails that test counts as bonded, but for a noble gas's. The energy that is simply called the well's is that of the lowest before the path's first hump, or where the faces are alike, of any deeper one after its last, whose mirror image would come first. One within the opening is any between the first and last humps, and can lie outside the sheet. The contacts are the shortest, and the tightest for the atoms' covalent radii, and needn't be whole shells. An element's widening is the mean move, away from the gas and within the sheet's plane, of its atom that is nearest to the gas and any up to 0.3 Å further. A tilt is the angle of the line from its S to the mean of its H from the upward normal.", "empty_sheet": {"cell": "B33O6N29", "lattice_constant_A": 2.498, "faces_are_alike": true, "widest_straight_channel_radius_to_the_nuclei_A": 2.55, "buckling_A": 0.01, "cell_moment_muB": 0, "gap_between_the_cells_levels_at_Γ_eV": {"r²SCAN+rVV10": 5.37, "HSE06+D3(BJ)": 5.85}, "about": "It was relaxed from the lowest form that an earlier search, in our DFT code, had found from starts near the plain cut. One whose atoms have hopped to other sites could be lower.", "largest_move_as_the_opening_relaxed_A": 0.1}, "free_gas": {"bonds_A": ["S–H 1.340", "S–H 1.340"], "moment_muB": 0}, "energies": {"top_over_the_free_gas_eV": {"r²SCAN+rVV10": 2.22, "HSE06+D3(BJ)": 2.29, "rev-vdW-DF2": 2.18, "RPBE+D3(0)": 2.36}, "well_over_the_free_gas_eV": {"r²SCAN+rVV10": -0.34, "HSE06+D3(BJ)": -0.31, "rev-vdW-DF2": -0.3, "RPBE+D3(0)": -0.3}, "top_over_the_well_eV": {"r²SCAN+rVV10": 2.55, "HSE06+D3(BJ)": 2.61, "rev-vdW-DF2": 2.48, "RPBE+D3(0)": 2.66}}, "agreement": {"top_over_the_free_gas": "The 4 functionals span 0.18 eV (8% of r²SCAN+rVV10's value), and agree on the sign.", "well_over_the_free_gas": "The 4 functionals span 0.040 eV (12% of r²SCAN+rVV10's value), and agree on the sign."}, "the_gas's_vibrations_per_cm": {"about": "Harmonic, with the sheet held still, and negative where imaginary. Those under about 100 are within the noise.", "free": [1201, 2704, 2717], "at_the_top": [173, 206, 397, 414, 516, 1261, 2847, 2856], "along_the_path": -115}, "what_zero_point_energy_would_add_to_the_top_eV": 0.127, "rates": {"about": "Passages a second through one opening, from the gas at 1 bar, by harmonic transition-state theory with no tunnelling: the prefactor times exp(−top/kT). The prefactor has the ideal gas's free energy, and its vibrations and zero-point energy, free and at the top, with the sheet held still and soft or imaginary modes taken as at least 50 cm⁻¹. It counts one saddle, however many alike there are, and assumes that the opening is empty, so it's rough, by a factor of ten or more. A method whose rate would exceed that at which the gas arrives at the channel is left out.", "at_25_C": {"the_gas's_entropy_J_per_mol_K": 206, "log10_of_arrivals_per_s": 8.7, "log10_of_the_prefactor_per_s": 2.3, "log10_of_the_rate_per_s": {"r²SCAN+rVV10": -35.3, "HSE06+D3(BJ)": -36.4, "rev-vdW-DF2": -34.6, "RPBE+D3(0)": -37.6}, "spread_in_decades": 3.0}, "at_400_C": {"the_gas's_entropy_J_per_mol_K": 235, "log10_of_arrivals_per_s": 8.6, "log10_of_the_prefactor_per_s": 3.4, "log10_of_the_rate_per_s": {"r²SCAN+rVV10": -13.2, "HSE06+D3(BJ)": -13.8, "rev-vdW-DF2": -12.9, "RPBE+D3(0)": -14.3}, "spread_in_decades": 1.3}}, "well_before_the_top": {"height_A": 2.57, "from_the_axis_A": 0.42, "tilt_degrees": 177, "own_bonds_A": ["S–H 1.344", "S–H 1.344"], "closest_contacts_A": ["H to O 2.32", "H to O 2.34", "H to O 2.58", "H to O 2.61"], "bader_charge_e": 0.0, "largest_move_of_a_sheet_atom_A": 0.13, "cell_moment_muB": 0, "gap_between_the_cells_levels_at_Γ_eV": {"r²SCAN+rVV10": 4.83, "HSE06+D3(BJ)": 5.33}}, "top_of_the_path": {"height_A": -0.19, "from_the_axis_A": 0.16, "tilt_degrees": 16, "own_bonds_A": ["S–H 1.318", "S–H 1.318"], "closest_contacts_A": ["S to O 2.67", "S to O 2.67", "S to O 2.79", "S to O 2.79", "H to O 2.06", "H to O 2.06"], "bader_charge_e": 0.02, "widening_A": {"O": 0.13}, "largest_move_of_a_sheet_atom_A": 0.94, "cell_moment_muB": 0, "gap_between_the_cells_levels_at_Γ_eV": {"r²SCAN+rVV10": 3.5, "HSE06+D3(BJ)": 4.02}, "energy_of_deforming_the_sheet_alone_eV": 0.93}, "path": {"about": "In r²SCAN+rVV10 on the quicker settings, with the smearing's entropy. Here energies count from the first image, in which the gas is already near the sheet, at about -0.17 eV from the free gas. The images include the saddles that were climbed. The others are only roughly relaxed, on springs, and can lie a few per cent over those. Of two humps that mirror each other only one was climbed.", "images_height_A": [3.78, 3.22, 2.93, 2.72, 2.39, 1.79, 1.15, 0.59, -0.19, -0.9, -1.33, -1.79, -2.25, -2.7, -3.24, -3.77], "images_eV": [0.0, -0.08, -0.11, -0.11, -0.03, 0.29, 0.85, 1.63, 2.34, 1.54, 0.65, 0.09, -0.13, -0.15, -0.08, 0.0], "images_tilt_degrees": [155, 153, 171, 151, 124, 98, 57, 45, 16, 13, 30, 38, 45, 54, 54, 54], "saddles": [{"height_A": -0.19, "eV": 2.34}], "other_paths_tops_eV": [2.35]}, "structures": {"about": "Cartesian positions in Å, from r²SCAN+rVV10, of the guest and then of 24 of the sheet's atoms about its way.", "cell": [[14.99, 0.0, 0.0], [-7.495, 12.982, 0.0], [0.0, 0.0, 14.0]], "empty": ["B -2.44 2.88 0.00", "O -1.20 2.25 0.00", "N -2.49 4.33 0.00", "B 1.27 -3.55 0.00", "O 1.35 -2.17 0.00", "O 2.55 -0.08 0.00", "B 0.00 2.92 0.00", "O 1.20 2.25 0.00", "N 0.00 4.36 0.00", "B 2.53 -1.46 0.00", "N 3.77 -2.18 0.00", "B 3.71 0.67 0.00", "B 2.44 2.88 0.00", "N 3.69 2.13 0.00", "N 2.49 4.33 0.00", "N -4.99 -0.01 0.00", "N -3.77 -2.18 0.00", "B -3.71 0.67 0.00", "O -2.55 -0.08 0.00", "N -3.69 2.13 0.00", "B -1.27 -3.55 0.00", "N 0.00 -4.26 0.00", "B -2.53 -1.46 0.00", "O -1.35 -2.17 0.00"], "well_before_the_top": ["S 0.01 0.42 2.61", "H -0.98 0.41 1.70", "H 0.93 0.39 1.62", "B -2.44 2.88 -0.07", "O -1.20 2.25 -0.13", "N -2.49 4.33 -0.04", "B 1.27 -3.55 0.02", "O 1.35 -2.17 0.02", "O 2.55 -0.09 0.03", "B 0.00 2.92 -0.10", "O 1.20 2.25 -0.13", "N 0.00 4.36 -0.04", "B 2.53 -1.46 0.02", "N 3.77 -2.18 0.02", "B 3.71 0.67 0.00", "B 2.44 2.88 -0.06", "N 3.68 2.13 -0.03", "N 2.49 4.33 -0.03", "N -4.99 -0.01 0.01", "N -3.77 -2.18 0.02", "B -3.71 0.67 0.00", "O -2.55 -0.09 0.04", "N -3.68 2.13 -0.03", "B -1.27 -3.55 0.02", "N 0.00 -4.25 0.02", "B -2.53 -1.46 0.03", "O -1.35 -2.17 0.02"], "top_of_the_path": ["S 0.00 0.15 -0.29", "H -0.94 0.40 0.60", "H 0.93 0.40 0.62", "B -2.45 2.91 0.43", "O -1.25 2.41 0.92", "N -2.50 4.34 0.20", "B 1.30 -3.57 -0.46", "O 1.44 -2.21 -0.64", "O 2.66 -0.10 -0.42", "B 0.00 3.00 0.70", "O 1.24 2.41 0.92", "N 0.00 4.37 0.29", "B 2.59 -1.48 -0.42", "N 3.80 -2.19 -0.15", "B 3.74 0.67 -0.04", "B 2.45 2.91 0.44", "N 3.67 2.12 0.21", "N 2.50 4.34 0.21", "N -5.01 -0.01 0.06", "N -3.80 -2.19 -0.16", "B -3.74 0.67 -0.05", "O -2.66 -0.10 -0.45", "N -3.67 2.12 0.19", "B -1.30 -3.57 -0.47", "N 0.00 -4.26 -0.43", "B -2.59 -1.49 -0.44", "O -1.45 -2.21 -0.66"]}, "run_times": ["r²SCAN+rVV10 relaxations of the perfect sheet's unit in VASP, at eight lattice constants (2 atoms): 412 s on 8 vCPUs (AMD EPYC).", "r²SCAN+rVV10 relaxation in VASP, with any trials of other spin states, 5 runs (68 to 71 atoms): 237 to 2,635 s each on 16 vCPUs (AMD EPYC, Intel Xeon).", "r²SCAN+rVV10 relaxation in VASP, with any trials of other spin states (3 atoms): 152 s on 8 vCPUs (AMD EPYC).", "a search for resting places and paths, by the learned potential PET-MAD-S 1.6 (71 atoms): 1,160 s on 8 vCPUs (AMD EPYC).", "r²SCAN+rVV10 relaxation of one image across its path, in VASP, 34 runs (71 atoms): 178 to 1,285 s each on 16 vCPUs (AMD EPYC, Intel Xeon).", "r²SCAN+rVV10 search for a saddle in VASP, with the guest's vibrations and any trials of other spin states there, 2 runs (71 atoms): 2,497 to 2,610 s each on 16 vCPUs (AMD EPYC).", "single points in VASP, with any trials of other spin states, by r²SCAN+rVV10, rev-vdW-DF2, RPBE+D3(0), 3 runs (68 to 71 atoms): 447 to 576 s each on 16 vCPUs (AMD EPYC).", "single points in VASP, with any trials of other spin states, by r²SCAN+rVV10, HSE06+D3(BJ), 3 runs (68 to 71 atoms): 197 to 384 s each on 32 vCPUs (AMD EPYC).", "single points in VASP, with any trials of other spin states, by r²SCAN+rVV10 (68 atoms): 244 s on 16 vCPUs (AMD EPYC).", "the guest's vibrations by finite differences, in r²SCAN+rVV10, in VASP (3 atoms): 660 s on 8 vCPUs (AMD EPYC).", "single points in VASP, with any trials of other spin states, by r²SCAN+rVV10, rev-vdW-DF2, RPBE+D3(0) (3 atoms): 294 s on 8 vCPUs (AMD EPYC).", "single points in VASP, with any trials of other spin states, by r²SCAN+rVV10, HSE06+D3(BJ) (3 atoms): 123 s on 8 vCPUs (AMD EPYC).", "single points in VASP, with any trials of other spin states, by r²SCAN+rVV10 (3 atoms): 59 s on 8 vCPUs (AMD EPYC)."]}